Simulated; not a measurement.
{"formula": "Mo2NiPt8", "space_group": "C2/m", "property": "magnetic ground state among collinear orders", "method": {"name": "r²SCAN", "program": "dft", "known_error": "On metals of V to Ni other than oxides and halides in our tests, it told rightly whether a magnet has a net moment or is an antiferromagnet in 82 of 96, made strong magnets' net moments 14% too large on average, and gave moments to 13 of 22 that have no magnetic order. Its competing phases and elements may have used any of our builds. Put on one zero, their energies agreed within 0.13 meV per atom in nine of ten, but about one magnetic run in fifty ended in another state."}, "notes": ["The moments are spins alone, and a site's is that within a sphere whose radius is about 0.4 of its atom's shortest bond.", "A label such as Pt2 counts that element's sites, in the structure's order.", "The values with spin–orbit coupling rest on a further run, with no atom moved and the spins started along c. All the others leave it out.", "Moments that are too large can reverse the polarisation's sign, as they do in iron.", "In our tests r²SCAN made most magnetic metals' net moments too large, a few by over half. A weak moment can be several times too large, and even a large one may not be real."], "caution": "Some of these results are doubtful; see the notes after them.", "structure": {"cell": {"a": 14.099, "b": 3.888, "c": 6.184, "beta": 104.57}, "sites": [["Mo", "4i", 0.2725, 0, 0.3656], ["Ni", "2a", 0, 0, 0], ["Pt", "4i", 0.0941, 0, 0.4537], ["Pt", "4i", 0.1804, 0, 0.917], ["Pt", "4i", 0.3606, 0, 0.809], ["Pt", "4i", 0.4528, 0, 0.2661]], "relaxed_in": "r²SCAN", "starting_structure": "a calculated one from the Alexandria database"}, "values": {"magnetic_order": "ferromagnetic", "kind_of_order_is_decided_in_this_method": true, "net_moment_μB_per_formula_unit": 1.05, "magnetisation_T": 0.075, "site_moments_μB": {"Mo": -0.04, "Ni": 0.95, "Pt2": 0.05, "Pt4": 0.07}, "spin_polarisation_at_fermi_level_percent": -9, "with_spin_orbit": {"sizes_of_spin_moments_μB": {"Ni": 0.9}, "net_spin_moment_μB_per_formula_unit": 1.08}, "without_it_on_the_same_k_points": {"sizes_of_spin_moments_μB": {"Ni": 0.96}, "net_spin_moment_μB_per_formula_unit": 1.13}, "list_of_orders": [{"order": "parallel spins", "energy_meV_per_magnetic_atom": 0}, {"order": "spins opposed in none of the Ni–Ni pairs at 3.89 Å, all at 6.18 Å and half at 7.31 Å", "energy_meV_per_magnetic_atom": 12.0}, {"order": "spins opposed in half of the Ni–Ni pairs at 3.89 Å, half at 6.18 Å and 3/8 at 7.31 Å", "energy_meV_per_magnetic_atom": 13.9}, {"order": "spins opposed in none of the Ni–Ni pairs at 3.89 Å, none at 6.18 Å and half at 7.31 Å", "energy_meV_per_magnetic_atom": 14.4}, {"order": "spins opposed in all of the Ni–Ni pairs at 3.89 Å, none at 6.18 Å and 3/4 at 7.31 Å", "energy_meV_per_magnetic_atom": 16.9}]}, "ground_state": {"method": "r²SCAN", "program": "dft", "energy_above_hull_meV_per_atom": 51}, "notes_on_the_results": {"notes": ["By their coarse meshes of k-points, the list's energies can be several meV off.", "The polarisation is averaged over about 0.1 eV, and is negative since it favours the minority spin.", "This is the lowest state found from eight collinear starts. The list's distances and energies, per Ni, are from rougher runs with fewer k-points, on the structure relaxed from parallel spins. With the two compared states relaxed and with the full k-points, the best other state lies 11.4 meV per Ni higher. The list leaves out further states, from +20 up."]}}